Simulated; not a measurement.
{"formula": "Ti6Fe5Ni", "space_group": "Cmmm", "property": "magnetic ground state among collinear orders", "method": {"name": "r²SCAN", "program": "dft", "known_error": "On metals of V to Ni other than oxides and halides in our tests, it told rightly whether a magnet has a net moment or is an antiferromagnet in 82 of 96, made strong magnets' net moments 14% too large on average, and gave moments to 13 of 22 that have no magnetic order. Its competing phases and elements may have used any of our builds. Put on one zero, their energies agreed within 0.13 meV per atom in nine of ten, but about one magnetic run in fifty ended in another state."}, "notes": ["The moments are spins alone, and a site's is that within a sphere whose radius is about 0.4 of its atom's shortest bond.", "A label such as Ti1 counts that element's sites, in the structure's order.", "The polarisation is averaged over about 0.1 eV.", "Moments that are too large can reverse the polarisation's sign, as they do in iron.", "r²SCAN puts the magnetic metals Cr, Fe and Co too low in energy beside many of their compounds, so one that has been made can seem unstable, most of all where that element is among its competing phases.", "In our tests r²SCAN made most magnetic metals' net moments too large, a few by over half. A weak moment can be several times too large, and even a large one may not be real."], "caution": "Some of these results are doubtful; see the notes after them.", "structure": {"cell": {"a": 4.21, "b": 12.622, "c": 5.956}, "sites": [["Ti", "4k", 0, 0, 0.2446], ["Ti", "8n", 0, 0.331, 0.2486], ["Fe", "2b", 0.5, 0, 0], ["Fe", "4i", 0, 0.1666, 0], ["Fe", "4j", 0, 0.1651, 0.5], ["Ni", "2c", 0.5, 0, 0.5]], "relaxed_in": "r²SCAN", "starting_structure": "a calculated one from the Alexandria database"}, "values": {"magnetic_order": "ferrimagnetic", "kind_of_order_is_decided_in_this_method": true, "net_moment_μB_per_formula_unit": 2.03, "magnetisation_T": 0.15, "site_moments_μB": {"Ti1": -0.52, "Ti2": -0.59, "Fe1": 1.36, "Fe2": 1.36, "Fe3": 1.39, "Ni": 0.58}, "spin_polarisation_at_fermi_level_percent": 45, "list_of_orders": [{"order": "the ground state's order (spins opposed in all of the Fe2–Ti2 pairs at 2.55 Å, all of the Fe3–Ti1 pairs at 2.58 Å and none of the Fe2–Fe2 pairs at 2.98 Å)", "energy_meV_per_magnetic_atom": 0}, {"order": "spins opposed in all of the Fe2–Ti2 pairs at 2.55 Å, none of the Fe3–Ti1 pairs at 2.58 Å and none of the Fe2–Fe2 pairs at 2.98 Å (0.2 μB on Ti and 0.8 to 1.3 μB on Fe)", "energy_meV_per_magnetic_atom": 26}, {"order": "spins opposed in all of the Fe2–Fe2 pairs at 2.98 Å (0.1 μB on Ti, 0.3 to 0.7 μB on Fe and 0.8 μB on Ni)", "energy_meV_per_magnetic_atom": 36}]}, "ground_state": {"method": "r²SCAN", "program": "dft", "energy_above_hull_meV_per_atom": 14}, "notes_on_the_results": {"notes": ["By their coarse meshes of k-points, the list's energies can be several meV off.", "This is the lowest state found from 88 collinear starts. The list's distances and energies, per Fe or Ni atom, are from rougher runs with fewer k-points, on the structure relaxed from parallel spins. Some spins of a parallel start turned over by themselves, so there is no relaxed parallel state to compare with. The list leaves out the state without moments, which lies at +58."]}}